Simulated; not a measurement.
{"formula": "YCu3Ga2", "space_group": "Cmmm", "property": "relaxed structure and formation energy", "method": {"name": "r²SCAN", "program": "dft", "known_error": "On alloys and other crystals with few anions or none in our tests, it missed measured formation enthalpies by 0.05 eV per atom and volumes by 1.5% on average. Its competing phases and elements may have used one too. Put on one zero, their energies agreed within 0.13 meV per atom in nine of ten, but about one magnetic run in fifty ended in another state."}, "notes": ["A learned potential took the relaxation's first steps, and DFT finished it. No distortion of lower symmetry was looked for, except any that an order of spins or orbitals brings, so the crystal may be unstable against one.", "The hull is built from a list of measured and predicted phases of these elements, in the same method. Most of those were relaxed by a learned potential and then loosely by DFT, which in a few left the potential's cell as it was.", "In our tests the cohesive energies of 22 transition metals missed by 0.4 eV per atom on average, and a compound carries its elements' errors in proportion.", "The states at the Fermi level are averaged over about 0.1 eV.", "A label such as Cu1 counts that element's sites, in the structure's order.", "The formation energy is relative to hcp Y (ferromagnetic in r²SCAN, unlike the real metal; the moments lower it by about 40 meV per atom), fcc Cu and α-Ga."], "caution": "Some of these results are doubtful; see the notes after them.", "structure": {"cell": {"a": 5.181, "b": 8.74, "c": 4.096}, "sites": [["Y", "2a", 0, 0, 0], ["Cu", "2c", 0.5, 0, 0.5], ["Cu", "4i", 0, 0.3377, 0], ["Ga", "4f", 0.25, 0.25, 0.5]], "relaxed_in": "r²SCAN", "before_relaxation": {"source": "a calculated one, made by putting other elements into a structure from the Materials Project or the Crystallography Open Database and relaxing it with the learned potential PET-OMat", "space_group": "Cmmm", "cell": {"a": 5.252, "b": 8.77, "c": 4.112}, "sites": [["Y", "2a", 0, 0, 0], ["Cu", "2c", 0.5, 0, 0.5], ["Cu", "4i", 0, 0.338, 0], ["Ga", "4f", 0.25, 0.25, 0.5]]}}, "values": {"formation_energy_eV_per_atom": -0.417, "energy_above_hull_meV_per_atom": 0, "cohesive_energy_eV_per_atom": 4.0, "band_gap_eV": 0.0, "states_at_fermi_level_per_eV_per_atom": 0.34, "unenhanced_sommerfeld_coefficient_mJ_per_K2_per_mol_of_atoms": 0.8, "density_g_per_cm3": 7.5, "volume_Å3_per_atom": 15.45, "magnetic_order": "none", "dimensions_of_bonding": 3, "is_polar": false, "nearest_neighbours_Å": {"Cu–Cu": 2.49, "Cu–Ga": 2.54, "Y–Cu": 2.95}, "neighbours": {"Y": "10 Cu (6 at 2.95 and 4 at 3.30 Å) and 8 Ga at 3.26 Å", "Cu1": "4 Cu at 2.49 Å, 4 Ga at 2.54 Å and 4 Y at 3.30 Å [icosahedron]", "Cu2": "5 Cu (2 at 2.49, 1 at 2.84 and 2 at 3.01 Å), 4 Ga at 2.54 Å and 3 Y at 2.95 Å", "Ga": "6 Cu at 2.54 Å, 2 Ga at 2.59 Å and 4 Y at 3.26 Å [icosahedron]"}, "lowest_mixture_of_other_formulas": [{"formula": "Y2Cu7Ga3", "space_group": "P2/m", "share_of_atoms": 0.5, "formation_energy_eV_per_atom": -0.37, "structure_is_by_analogy": true}, {"formula": "Y2Cu3Ga5", "space_group": "Ibam", "share_of_atoms": 0.417, "formation_energy_eV_per_atom": -0.536, "structure_is_from": "Alexandria"}, {"formula": "Cu", "share_of_atoms": 0.083}], "energy_above_that_mixture_meV_per_atom": -8}, "notes_on_the_results": {"notes": ["Learned potentials relaxed some other structures of this formula and put them higher, and DFT didn't calculate them, so one may still be lower. The nearest is in space group P6/mmm, and is estimated to lie about 55 meV per atom higher.", "The relaxed crystal is itself among the listed phases, one built by analogy with a form of ErCu₃Ga₂.", "No lower state came from starting with parallel or opposed spins."]}, "run_times": {"relaxation_and_ground_state": ["r²SCAN single point, 10 runs: from 10 s (6 atoms, 90 k-points, spin-polarised) to 29 s (12 atoms, 180 k-points, spin-polarised, light settings) on 4 vCPUs (AMD EPYC), summing to 3.0 min.", "r²SCAN single point, 2 runs (12 atoms, 192 k-points, spin-polarised, light settings): 12 to 15 s each on 16 vCPUs (AMD EPYC).", "r²SCAN relaxation (6 atoms, 420 k-points, 4 steps): 16 s on 4 vCPUs (AMD EPYC).", "r²SCAN single point with band energies (6 atoms, 504 k-points, bands at 382 k-points): 12 s on 16 vCPUs (AMD EPYC).", "Together these used 23 vCPU-minutes."]}}